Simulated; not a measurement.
{"formula": "V(CN2)F", "space_group": "Cmcm", "property": "band gap and magnetic moments under pressure", "method": {"name": "r²SCAN+rVV10, from cells of slightly less and more volume with the shape and atoms relaxed, at 0 K", "program": "dft", "known_error": "In our tests of r²SCAN on nine mostly stiff crystals without moments, the gap's dE/d ln V was on average 1.0 eV from the measured one and its dE/dP 7 meV per GPa, though a soft crystal's error per GPa can be many times that, and those tests say nothing of a magnet's slopes."}, "notes": ["Its molecules, chains or layers are only weakly bound to one another, so the modulus, and any slope per GPa, is rough.", "The remaining notes are on the crystal's structure and ground state.", "Without a U, the gap in r²SCAN+rVV10 of a compound with moments on an open d shell can be several times too narrow.", "r²SCAN+rVV10 can choose the wrong magnetic order, or give one to a crystal that really has none."], "caution": "Some of these results are doubtful; see the notes after them.", "values": {"gap_slope_with_pressure_meV_per_GPa": 3.6, "gap_slope_with_log_volume_eV": -0.13, "least_direct_gap_slope_with_log_volume_eV": 0.01, "log_moment_slope_with_log_volume": 0.02, "hydrostatic_bulk_modulus_GPa": 37.1}, "structure": {"cell": {"a": 2.829, "b": 9.47, "c": 7.935}, "sites": [["V", "4c", 0, 0.3112, 0.25], ["C", "4a", 0, 0, 0], ["N", "8f", 0, 0.1067, 0.5856], ["F", "4c", 0, 0.6612, 0.25]], "relaxed_in": "r²SCAN+rVV10", "starting_structure": "a calculated one from the Alexandria database"}, "ground_state": {"method": "r²SCAN+rVV10", "program": "dft", "energy_above_hull_meV_per_atom": 245, "band_gap_eV": 0.82, "magnetic_order": "antiferromagnetic"}, "notes_on_the_results": {"notes": ["With 2% less and more volume (steps of 0.02 in ln V), and the shape and atoms relaxed, in the same magnetic order, the pressure changes by +0.81 and −0.67 GPa, which is a bulk modulus of 37.1 GPa. Each 1% of volume changes a by 0.02%, b by 0.42% and c by 0.56%.", "The r²SCAN+rVV10 gap changes by +2 meV when squeezed and by −3 meV when stretched, so dE/d ln V is −0.13 eV and dE/dP is 3.6 meV per GPa.", "The least direct gap changes by −1 meV when squeezed and by −1 meV when stretched, so its dE/d ln V is 0.01 eV and its dE/dP is −0.3 meV per GPa. The two sides differ, so that slope is rough.", "The integral of the spin density's size, which is 0.41 μB per atom, changes by −0.05% when squeezed and by +0.03% when stretched, so d ln m/d ln V is 0.02.", "A slope of under 1 eV in the volume is within the method's error, so even its sign is unsure."]}, "run_times": {"this_property": ["r²SCAN+rVV10 relaxation in a fixed cell, 7 runs (20 atoms, 180 k-points, spin-polarised): from 11 s (1 step) to 45 s (5 steps) on 16 vCPUs (Intel Xeon), summing to 3.2 min.", "r²SCAN+rVV10 single point with band energies, 3 runs (20 atoms, 180 k-points, spin-polarised): from 15 s (bands at 71 k-points) to 20 s (bands at 72 k-points) on 16 vCPUs (Intel Xeon), summing to 50 s.", "Together these used 65 vCPU-minutes."]}}